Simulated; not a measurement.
{"formula": "TbBr3", "space_group": "P6_3/mmc", "property": "refractive index and optical absorption", "method": {"name": "r²SCAN+rVV10 by independent particles, moved to HSE06's gap, without excitons, local fields, phonons or spin–orbit coupling", "program": "our DFT code", "known_error": "We have no test with 4f electrons held in the core, and in our tests on 54 other crystals with direct gaps over 1.2 eV, it missed the refractive index measured below the gap by 3% on average."}, "notes": ["The onsets share the error of HSE06's gap. In our tests on six semiconductors with 4f electrons in the core, HSE06's gap was narrower than the measured one, mostly an edge of absorption, by 0.35 eV on average and by up to 0.6.", "The remaining notes are on the crystal's structure and ground state.", "Tb is calculated as trivalent, with its 4f electrons held in the core, so their moment and levels are left out. Its PAW file is pslibrary's, regenerated with an added f projector that was set by agreement with VASP.", "The gap in r²SCAN+rVV10 is usually too narrow, but the 4f levels that are left out, above all Pr's and Tb's, can really lie inside a wide gap, and make the real one narrower still."], "structure": {"cell": {"a": 9.625, "c": 3.748}, "sites": [["Tb", "2c", "1/3", "2/3", 0.25], ["Br", "6h", 0.7931, 0.5862, 0.25]], "relaxed_in": "r²SCAN+rVV10", "starting_structure": "a calculated one from the Materials Project"}, "values": {"refractive_index_at_long_wavelengths": 1.81, "electronic_permittivity": 3.29, "refractive_index_at_589_nm": 1.86, "refractive_index_at_589_nm_by_polarisation": {"across c": 1.79, "along c": 1.98}, "birefringence_at_long_wavelengths": 0.162, "birefringence_at_589_nm": 0.187, "abbe_number": 26, "onset_of_direct_absorption_at_1_per_μm_eV": 4.08, "onset_above_band_gap_eV": 0.45, "onset_of_direct_absorption_at_10_per_μm_eV": 4.72, "direct_absorption_at_589_nm_per_μm": 0, "efficiency_of_an_ideal_solar_cell_0.5_μm_thick_by_direct_absorption_percent": 0.0}, "ground_state": {"method": "r²SCAN+rVV10", "program": "our DFT code", "energy_above_hull_meV_per_atom": 106, "magnetic_order_without_4f_moments": "none"}, "notes_on_the_results": {"notes": ["Every transition is moved up by 0.73 eV, which makes the least direct gap 3.64 eV, as in HSE06. That is also its band gap.", "The transition across r²SCAN+rVV10's least direct gap, at Γ, is forbidden or nearly so: its Kane energy 2|p|²/m is under 0.01 eV. The first transition at that point whose mean Kane energy is 1 eV or more lies 0.43 eV higher.", "Direct absorption that is under 1 per μm, but can still matter in a thick piece, begins at the least direct gap of 3.64 eV.", "Some polarisation reaches 1 per μm at 4.06 eV, and at 4.63 eV all of them do, a spread of 0.57 eV. By axis, it is first reached at 4.63 eV across c and 4.06 eV along c.", "Up to 11 eV, the mean ε₂, smoothed by 0.1 eV, has 5 peaks, of which the lowest in energy and the most prominent are 0.83 at 4.8 eV, 4.3 at 6.0 eV, 6.6 at 7.9 eV and 3.6 at 9.4 eV.", "Local fields would lower the index and the absorption most for light polarised perpendicular to its chains. The 4f electrons of Tb are held in the core, so every transition from or to them is missing, and the real crystal can absorb light below these onsets.", "The remaining notes are on the crystal's structure and ground state.", "The crystal lies 106 meV per atom above another structure of this formula, one built by analogy with a form of SmBr₃, in space group Cmcm."]}, "run_times": {"this_property": ["Our DFT code, HSE06 single point with band energies (8 atoms, 54 k-points, bands at 2 k-points): 59 s on 16 vCPUs (Intel Xeon).", "Our DFT code, r²SCAN+rVV10 single point with independent-particle optics (8 atoms, 72 k-points, 93 bands, k·p interpolation between the k-points): 92 s on 4 vCPUs (Intel Xeon).", "Our DFT code, r²SCAN+rVV10 single point with independent-particle optics (8 atoms, 72 k-points, 1 k-point for the optics, 31 empty bands): 26 s on 4 vCPUs (Intel Xeon).", "Together these used 24 vCPU-minutes."]}}